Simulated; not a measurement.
{"formula": "TiMn", "space_group": "Fd-3m", "property": "relaxed structure and formation energy", "method": {"name": "r²SCAN", "program": "dft", "known_error": "On magnetic metals in our tests, it missed measured formation enthalpies by 0.08 eV per atom and volumes by 2% on average. Its competing phases and elements may have used any of our builds. Put on one zero, their energies agreed within 0.13 meV per atom in nine of ten, but about one magnetic run in fifty ended in another state."}, "notes": ["The hull is built from a list of measured and predicted phases of these elements, in the same method. Most of those were relaxed by a learned potential and then loosely by DFT, which in a few left the potential's cell as it was.", "In our tests the cohesive energies of 22 transition metals missed by 0.4 eV per atom on average, and a compound carries its elements' errors in proportion.", "The states at the Fermi level are averaged over about 0.1 eV.", "The formation energy is relative to ω-Ti (lower in r²SCAN than its usual form) and antiferromagnetic δ-Mn (lower in r²SCAN than its usual form).", "r²SCAN can give a metal moments that are too large, or that the real one lacks, and can choose the wrong order.", "r²SCAN's large moments on Mn made several metals' volumes over 5% too large in our tests."], "caution": "Some of these results are doubtful; see the notes after them.", "structure": {"origin_choice": 2, "cell": {"a": 6.364}, "sites": [["Ti", "8a", 0.125, 0.125, 0.125], ["Mn", "8b", 0.375, 0.375, 0.375]], "relaxed_in": "r²SCAN", "before_relaxation": {"source": "a calculated one from the Alexandria database", "space_group": "Imma", "cell": {"a": 2.954, "b": 4.1, "c": 8.751}, "sites": [["Ti", "4e", 0, 0.25, 0.1162], ["Mn", "4e", 0, 0.25, 0.6365]]}}, "values": {"formation_energy_eV_per_atom": -0.107, "energy_above_hull_meV_per_atom": 16, "cohesive_energy_eV_per_atom": 4.06, "band_gap_eV": 0.0, "states_at_fermi_level_per_eV_per_atom": 0.88, "unenhanced_sommerfeld_coefficient_mJ_per_K2_per_mol_of_atoms": 2.08, "density_g_per_cm3": 5.3, "volume_Å3_per_atom": 16.11, "magnetic_order": "ferrimagnetic", "kind_of_order_is_decided_in_this_method": true, "net_moment_μB_per_formula_unit": 2.24, "dimensions_of_bonding": 3, "is_polar": false, "nearest_neighbours_Å": {"Mn–Mn": 2.76, "Ti–Ti": 2.76}, "neighbours": {"Ti": "4 Ti at 2.76 Å and 10 Mn (4 at 2.76 and 6 at 3.18 Å)", "Mn": "4 Mn at 2.76 Å and 10 Ti (4 at 2.76 and 6 at 3.18 Å)"}, "lowest_mixture_of_other_formulas": null, "energy_above_that_mixture_meV_per_atom": null}, "notes_on_the_results": {"notes": ["A learned potential took the first steps in at least one of the crystal's relaxations, and DFT finished the one that gave this structure. No distortion of lower symmetry was looked for, except any that an order of spins or orbitals brings, so the crystal may be unstable against one.", "The crystal's relaxation moved far from the starting structure.", "The crystal's relaxation began in space group Imma with 4 atoms in the primitive cell, and ended within 0.03 Å of the higher symmetry of space group Fd-3m.", "The crystal lies 16 meV per atom above another structure of this formula, one built by analogy in space group Pm-3m. That structure has a formation energy of −0.124 eV per atom and 13.8 Å³ per atom, and is listed with 2 atoms in its primitive cell. On its own mesh of k-points, that structure's gap is zero in r²SCAN."]}, "run_times": {"relaxation_and_ground_state": ["The learned potential PET-OMat, first guess at the structure, which DFT may not use (4 atoms): 8 s on 4 vCPUs (AMD EPYC).", "r²SCAN single point, 19 runs: from 7 s (4 atoms, 960 k-points, light settings) to 44 s (8 atoms, 480 k-points, spin-polarised, light settings) on 4 vCPUs, summing to 6.7 min.", "r²SCAN single point, 10 runs (8 atoms, spin-polarised): from 8 s (480 k-points, light settings) to 77 s (512 k-points, light settings) on 16 vCPUs, summing to 3.0 min.", "r²SCAN relaxation (4 atoms, 960 k-points, 6 steps): 15 s on 4 vCPUs (AMD EPYC).", "r²SCAN relaxation, 14 runs: from 8 s (8 atoms, 288 k-points, spin-polarised, 5 steps) to 41 s (4 atoms, 3,888 k-points, spin-polarised, 7 steps) on 16 vCPUs, summing to 4.3 min.", "r²SCAN single point, 8 runs (4 atoms, spin-polarised): from 10 s (9×9×9 k-mesh, light settings) to 44 s (960 k-points, light settings) on 4 vCPUs, summing to 3.6 min.", "r²SCAN single point (8 atoms, 400 k-points, spin-polarised, light settings): 20 s on 16 vCPUs (AMD EPYC).", "r²SCAN single point, 7 runs (spin-polarised): from 12 s (4 atoms, 9×9×9 k-mesh, light settings) to 94 s (8 atoms, 432 k-points, light settings) on 4 vCPUs (Intel Xeon), summing to 4.6 min.", "r²SCAN relaxation, 4 runs (8 atoms, spin-polarised): from 56 s (256 k-points, 6 steps) to 6.1 min (256 k-points, 21 steps) on 4 vCPUs (Intel Xeon), summing to 10 min.", "r²SCAN single point with band energies (4 atoms, 15×15×15 k-mesh, bands at 132 k-points, spin-polarised): 32 s on 4 vCPUs (Intel Xeon).", "Together these used 3.8 vCPU-hours."]}}